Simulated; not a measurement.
{"material": "amorphous Mo₅₂Ta₂₆Si₂₂", "nominal_atomic_percent": {"Mo": 52.0, "Si": 22.0, "Ta": 26.0}, "how_its_cells_were_made": "The learned potential PET-MAD-S 1.6 cooled 6 melts of about 100 atoms (starting temperature 2700 to 3100 K) at 30 to 34 K/ps, with its pressure corrected to DFT's, to 45% of their starting temperature, and then to 300 K in a few ps. VASP, in r²SCAN at one k-point, without spin, then relaxed each glass's atoms and volume at 0 K. So fast a quench leaves more disorder than a real glass has, and the composition may really crystallise or unmix.", "cell": "Number 1 of 6. One cell's values scatter about the glass's.", "atoms_in_the_cell": {"Mo": 52, "Si": 22, "Ta": 26}, "structure": {"method": "A learned potential's quench, relaxed in r²SCAN by VASP.", "cubic_cell_side_angstrom": 11.694, "positions_angstrom": {"Mo": [[9.93, 8.07, 2.17], [2.7, 2.61, 1.42], [10.71, 4.64, 7.36], [7.03, 7.83, 11.08], [11.16, 8.19, 9.24], [11.57, 6.42, 11.57], [8.47, 1.55, 9.85], [3.11, 6.9, 6.85], [10.46, 11.01, 1.86], [6.98, 8.3, 6.87], [5.77, 5.35, 9.97], [0.32, 11.52, 3.98], [5.37, 2.55, 9.61], [3.09, 9.56, 0.67], [11.34, 1.64, 8.36], [5.04, 0.59, 5.28], [7.96, 5.34, 5.87], [1.24, 5.08, 5.76], [4.52, 7.49, 0.06], [4.31, 11.1, 8.75], [7.58, 0.33, 2.81], [2.37, 7.09, 4.38], [3.54, 4.21, 8.33], [9.56, 6.97, 7.41], [7.99, 10.04, 0.4], [2.27, 1.38, 8.92], [5.51, 5.93, 7.31], [7.36, 10.4, 9.05], [3.84, 0.61, 11.48], [4.03, 8.37, 2.88], [0.62, 3.71, 10.14], [3.0, 10.43, 3.93], [4.99, 3.3, 0.56], [10.41, 3.72, 0.24], [5.82, 3.42, 6.39], [1.91, 4.16, 3.5], [10.82, 11.45, 6.22], [0.12, 10.81, 8.69], [4.23, 5.63, 2.49], [5.29, 8.43, 8.8], [3.01, 5.22, 11.34], [6.78, 7.6, 2.3], [9.02, 3.4, 2.48], [3.91, 9.31, 6.18], [1.26, 5.87, 9.01], [2.93, 2.81, 5.92], [5.4, 7.03, 4.85], [9.21, 1.27, 0.85], [7.56, 4.11, 8.4], [7.28, 2.24, 4.58], [5.75, 9.93, 1.51], [2.44, 1.37, 3.87]], "Si": [[9.44, 9.48, 7.77], [9.21, 0.12, 8.03], [6.76, 2.43, 1.94], [10.34, 9.55, 4.46], [3.92, 5.03, 5.18], [6.13, 5.63, 0.75], [1.03, 4.35, 0.96], [9.82, 3.45, 9.4], [0.52, 7.15, 7.15], [4.29, 1.64, 7.52], [2.08, 10.97, 10.35], [8.96, 5.96, 3.45], [5.93, 10.51, 6.92], [5.43, 10.01, 10.75], [9.63, 8.18, 11.29], [1.95, 7.64, 10.77], [7.41, 6.84, 8.79], [3.04, 2.89, 10.6], [3.69, 6.62, 9.3], [1.24, 3.46, 7.7], [9.73, 1.28, 4.11], [8.22, 9.74, 2.92]], "Ta": [[11.37, 5.52, 2.69], [10.17, 4.0, 4.72], [5.95, 9.8, 4.3], [8.78, 5.96, 0.92], [9.53, 5.92, 9.9], [9.84, 10.83, 10.42], [6.5, 0.72, 11.36], [10.88, 6.98, 4.98], [2.14, 0.04, 6.54], [11.63, 2.24, 2.42], [0.19, 1.1, 11.23], [4.78, 0.53, 2.4], [0.77, 8.99, 2.9], [9.06, 2.37, 6.7], [0.97, 9.27, 5.83], [6.76, 1.1, 7.72], [2.26, 8.96, 8.51], [4.61, 2.99, 3.63], [8.19, 11.03, 5.6], [8.24, 8.01, 4.76], [0.25, 2.17, 5.62], [1.72, 11.6, 1.64], [1.96, 6.89, 1.56], [0.32, 9.48, 0.02], [6.64, 4.92, 3.35], [7.66, 3.62, 11.4]]}}, "density": {"method": "The volume that VASP's r²SCAN gave after the learned potential's quench.", "known_error": "Against 31 measured amorphous metals it was 3% high on average, and its root-mean-square error in a change was 9%.", "g_per_cm3": 10.7}, "resistivity": {"method": "Calculated by the Kubo–Greenwood formula, in r²SCAN without spin, by our plane-wave PAW DFT code, at 500 eV on a shifted 3×3×3 mesh. The formula's delta function is broadened to a half-width of 0.1 eV at 1/e of its height. The conductivity is averaged over the axes. The structure is VASP's relaxed one, with no thermal motion, so the temperature enters only by the Fermi function. Spin–orbit coupling, localisation beyond the cell, and a real sample's impurities, voids and surfaces are left out.", "known_error": "It narrowly missed our bar on 93 measured amorphous metals with under 40% of Mn, Fe and Co. It was about 10% low on average, and the root-mean-square error of the logarithm was 26% (32% among films), against 53% for one constant. By a split made afterwards, the 71 that are based on transition metals give 21% against 28%, with 83% of clearly different pairs in the right order, where our bar is 85%. All ten that measure over 300 µΩ cm came out at 0.4 to 0.7 of that. Only one of the 93 held nitrogen, and none was a boride or phosphide of an early transition metal.", "cautions": ["Some of these results are doubtful; see the notes after them."], "at_300_k_microohm_cm": 161.0, "at_other_broadenings_microohm_cm": {"0.05 eV": 175.0, "0.2 eV": 152.0, "0.4 eV": 147.0}, "notes_on_the_results": {"cautions": ["In this cell, the program found no broadening at which the conductivity is level at 300 K.", "Among the checked alloys that were calculated at 100 to 200 µΩ cm, one constant did as well as this method (22%), so a small difference from another such alloy may not be real."]}}, "density_of_states": {"method": "Our sums over the same levels, in r²SCAN without spin, by our plane-wave PAW DFT code, each broadened by exp(−x²/s²) with s = 0.15 eV, and counting both spins.", "known_error": "It wasn't checked against measurements. A measured Sommerfeld coefficient is larger than the bare one, by the electrons' coupling to vibrations and spins.", "at_the_fermi_level_per_ev_and_atom": 0.65}, "run_times": ["r²SCAN ground state and Kubo–Greenwood sums in our DFT code (100 atoms): 257 s on 16 vCPUs (AMD EPYC)."]}